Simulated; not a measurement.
{"formula": "CaYCo4", "space_group": "F-43m", "property": "magnetic ground state among collinear orders", "method": {"name": "r²SCAN", "program": "dft", "known_error": "On metals of V to Ni other than oxides and halides in our tests, it told rightly whether a magnet has a net moment or is an antiferromagnet in 82 of 96, made strong magnets' net moments 14% too large on average, and gave moments to 13 of 22 that have no magnetic order. Its competing phases and elements may have used any of our builds. Put on one zero, their energies agreed within 0.13 meV per atom in nine of ten, but about one magnetic run in fifty ended in another state."}, "notes": ["The moments are spins alone, and a site's is that within a sphere whose radius is about 0.4 of its atom's shortest bond.", "Moments that are too large can reverse the polarisation's sign, as they do in iron.", "r²SCAN puts the magnetic metals Cr, Fe and Co too low in energy beside many of their compounds, so one that has been made can seem unstable, most of all where that element is among its competing phases.", "In our tests r²SCAN made most magnetic metals' net moments too large, a few by over half. A weak moment can be several times too large, and even a large one may not be real."], "caution": "Some of these results are doubtful; see the notes after them.", "structure": {"cell": {"a": 7.189}, "sites": [["Ca", "4a", 0, 0, 0], ["Y", "4c", 0.25, 0.25, 0.25], ["Co", "16e", 0.6243, 0.6243, 0.6243]], "relaxed_in": "r²SCAN", "starting_structure": "a calculated one from the Alexandria database"}, "values": {"magnetic_order": "ferromagnetic", "kind_of_order_is_decided_in_this_method": true, "net_moment_μB_per_formula_unit": 4.93, "magnetisation_T": 0.62, "site_moments_μB": {"Ca": -0.21, "Y": -0.36, "Co": 1.68}, "spin_polarisation_at_fermi_level_percent": -81, "list_of_orders": [{"order": "parallel spins", "energy_meV_per_magnetic_atom": 0}, {"order": "spins opposed in none of the Co–Co pairs at 2.53 Å and half at 2.56 Å", "energy_meV_per_magnetic_atom": 68}, {"order": "spins opposed in half of the Co–Co pairs at 2.53 Å and none at 2.56 Å", "energy_meV_per_magnetic_atom": 75}, {"order": "spins opposed in none of the Co–Co pairs at 2.53 Å and 2/3 at 2.56 Å", "energy_meV_per_magnetic_atom": 121}]}, "ground_state": {"method": "r²SCAN", "program": "dft", "energy_above_hull_meV_per_atom": 141}, "notes_on_the_results": {"notes": ["By their coarse meshes of k-points, the list's energies can be several meV off.", "The polarisation is averaged over about 0.1 eV, and is negative since it favours the minority spin.", "The search of magnetic orders also led to another form, with space group R3m and 15.53 Å³ per atom, which is 4 meV per atom lower. That form is ferromagnetic, with moments of up to 1.71 μB within atomic spheres.", "The opposed moments on Y are too small to count in the order's name, and over 0.5 μB they would make it ferrimagnetic.", "This is the lowest state, but for one that is told of below, found from nine collinear starts. The list's distances and energies, per Co, are from rougher runs with fewer k-points, on the structure relaxed from parallel spins. With the two compared states relaxed and with the full k-points, the best other state lies 51 meV per Co higher. The list leaves out further states, from +152 up.", "The best other state, which lay at +68 meV per Co in the rougher runs, has relaxed into a structure that differs from the ground state's by a strain of up to 4.4% and shifts of up to 0.03 Å. A start with parallel spins that is relaxed from there ends in another form, 4 meV per atom below the one whose results are given here. So the difference between the orders holds a change of structure, and isn't only a coupling of the spins."]}}